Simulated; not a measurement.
{"formula": "SrCuAl2", "space_group": "R3m", "property": "relaxed structure and formation energy", "method": {"name": "r²SCAN", "program": "dft", "known_error": "On alloys and other crystals with few anions or none in our tests, it missed measured formation enthalpies by 0.05 eV per atom and volumes by 1.5% on average. Its competing phases and elements may have used any of our builds. Put on one zero, their energies agreed within 0.13 meV per atom in nine of ten, but about one magnetic run in fifty ended in another state."}, "notes": ["A learned potential took the relaxation's first steps, and DFT finished it. No distortion of lower symmetry was looked for, except any that an order of spins or orbitals brings, so the crystal may be unstable against one.", "The hull is built from a list of measured and predicted phases of these elements, in the same method. Most of those were relaxed by a learned potential and then loosely by DFT, which in a few left the potential's cell as it was.", "In our tests the cohesive energies of 22 transition metals missed by 0.4 eV per atom on average, and a compound carries its elements' errors in proportion.", "The states at the Fermi level are averaged over about 0.1 eV.", "A label such as Al1 counts that element's sites, in the structure's order.", "The formation energy is relative to fcc Sr (ferromagnetic in r²SCAN, unlike the real metal; the moments lower that metal by about 8 meV per Sr atom), fcc Cu and fcc Al."], "values": {"formation_energy_eV_per_atom": -0.271, "energy_above_hull_meV_per_atom": 56, "cohesive_energy_eV_per_atom": 3.49, "band_gap_eV": 0.0, "states_at_fermi_level_per_eV_per_atom": 0.38, "unenhanced_sommerfeld_coefficient_mJ_per_K2_per_mol_of_atoms": 0.89, "density_g_per_cm3": 3.71, "volume_Å3_per_atom": 22.95, "magnetic_order": "none", "dimensions_of_bonding": 3, "is_polar": true, "nearest_neighbours_Å": {"Cu–Al": 2.48, "Sr–Cu": 3.2}, "neighbours": {"Sr": "4 Cu (1 at 3.20 and 3 at 3.59 Å) and 7 Al (3 at 3.41, 3 at 3.44 and 1 at 3.46 Å)", "Cu": "6 Al (3 at 2.48 and 3 at 2.61 Å) and 4 Sr (1 at 3.20 and 3 at 3.59 Å)", "Al1": "3 Cu at 2.48 Å, 3 Al at 2.68 Å and 3 Sr at 3.44 Å", "Al2": "3 Cu at 2.61 Å, 3 Al at 2.68 Å and 4 Sr (3 at 3.41 and 1 at 3.46 Å)"}, "lowest_mixture_of_other_formulas": [{"formula": "SrCu2Al3", "space_group": "Cmcm", "share_of_atoms": 0.75, "formation_energy_eV_per_atom": -0.341, "structure_is_from": "OQMD"}, {"formula": "Sr8Al7", "space_group": "P2_13", "share_of_atoms": 0.156, "formation_energy_eV_per_atom": -0.244, "structure_is_from": "the Materials Project"}, {"formula": "Sr4Al5", "space_group": "P6_3/mmc", "share_of_atoms": 0.094, "formation_energy_eV_per_atom": -0.282, "structure_is_by_analogy": true}], "energy_above_that_mixture_meV_per_atom": 50}, "structure": {"cell": {"a": 4.273, "c": 17.411}, "sites": [["Sr", "3a", 0, 0, 0], ["Cu", "3a", 0, 0, 0.1838], ["Al", "3a", 0, 0, 0.5287], ["Al", "3a", 0, 0, 0.8015]], "relaxed_in": "r²SCAN", "before_relaxation": {"source": "a calculated one from the Alexandria database", "space_group": "R3m", "cell": {"a": 4.284, "c": 17.532}, "sites": [["Sr", "3a", 0, 0, 0], ["Cu", "3a", 0, 0, 0.1845], ["Al", "3a", 0, 0, 0.5315], ["Al", "3a", 0, 0, 0.7995]]}}, "notes_on_the_results": {"notes": ["The crystal lies 56 meV per atom above another structure of this formula, one built by analogy with a form of MgCuAl₂, in space group Cmcm. That structure has a formation energy of −0.327 eV per atom and 21.7 Å³ per atom, and is listed with 8 atoms in its primitive cell. On its own mesh of k-points, that structure's gap is zero in r²SCAN.", "No moments survive from a start with parallel spins."]}, "run_times": {"relaxation_and_ground_state": ["The learned potential PET-MAD, first guess at the structure, which DFT may not use (4 atoms): 15 s on 4 vCPUs (AMD EPYC).", "r²SCAN single point, 3 runs (4 atoms): from 5 s (320 k-points, light settings) to 13 s (320 k-points, spin-polarised, light settings) on 4 vCPUs (Intel Xeon), summing to 26 s.", "r²SCAN relaxation (4 atoms, 500 k-points, 6 steps): 24 s on 4 vCPUs (Intel Xeon).", "r²SCAN relaxation (4 atoms, 2,560 k-points, 5 steps): 16 s on 16 vCPUs (Intel Xeon).", "r²SCAN single point with band energies (4 atoms, 500 k-points, bands at 264 k-points): 16 s on 4 vCPUs (Intel Xeon).", "Together these used 9.7 vCPU-minutes."]}}